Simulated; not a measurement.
{"formula": "Zr3InN", "space_group": "C2/m", "property": "plasma frequency and Fermi velocity", "method": {"name": "r²SCAN", "program": "The DFT code and BoltzTraP2 26.3.1", "known_error": "In our tests on 28 metals, its plasma frequencies missed the measured ones by 13% in the median and were mostly too high, most of all in the magnets Fe and FeSn, at 1.7 and 2.6 times the measured."}, "notes": ["BoltzTraP2 interpolated the bands from 851 irreducible k-points. The sums over the Fermi surface are at 300 K, without spin–orbit coupling. The plasma frequency is Drude's, unscreened. All electrons are taken to have one mean free path λ, which isn't calculated. Correlations that make electrons heavier are left out."], "structure": {"cell": {"a": 11.893, "b": 3.262, "c": 11.062, "beta": 118.16}, "sites": [["Zr", "4i", 0.1204, 0, 0.2291], ["Zr", "4i", 0.131, 0, 0.7308], ["Zr", "4i", 0.3703, 0, 0.0154], ["In", "4i", 0.3771, 0, 0.5197], ["N", "4i", 0.2522, 0, 0.1301]], "relaxed_in": "r²SCAN", "starting_structure": "a calculated one from the Alexandria database"}, "values": {"plasma_frequency_eV": 2.58, "rms_fermi_velocity_1e5_m_per_s": 3.6, "resistivity_times_mean_free_path_1e-16_ohm_m2": 28.4, "lowest_plasma_frequency_eV": 1.41, "highest_plasma_frequency_eV": 3.51, "resistivity_times_mean_free_path_along_best_axis_1e-16_ohm_m2": 16.2, "resistivity_times_mean_free_path_along_worst_axis_1e-16_ohm_m2": 78.9}, "ground_state": {"method": "r²SCAN", "program": "dft", "energy_above_hull_meV_per_atom": 75, "magnetic_order": "none"}, "notes_on_the_results": {"notes": ["The plasma frequency is 3.51 eV along b, 2.39 at 7° from a and 1.41 at 7° from the normal to the ab plane, with a root mean square of 2.58. On their own k-mesh, these sums have 0.37 states per eV and atom at the Fermi level.", "The resistivity times λ is 16.2 × 10⁻¹⁶ Ω m² along b, 32.2 at 5° from a and 78.9 at 5° from the normal to the ab plane, with a harmonic mean of 28.4.", "The remaining notes are on the crystal's structure and ground state.", "The crystal lies 75 meV per atom above another structure of this formula, one built by analogy with a form of Zr₃AlN, in space group Cmcm."]}, "run_times": {"this_property": ["r²SCAN single point with band energies, 5 runs (10 atoms, 225 k-points): from 10 s (bands at 125 k-points) to 22 s (bands at 851 k-points) on 16 vCPUs (AMD EPYC), summing to 72 s.", "BoltzTraP2, band interpolation and Boltzmann transport, 3 runs (10 atoms, 6 bands): from 2 s (125 irreducible k-points) to 4 s (851 irreducible k-points) on 4 vCPUs (Intel Xeon), summing to 9 s.", "Together these used 20 vCPU-minutes."]}}